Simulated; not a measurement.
{"formula": "Ba2HoInSe5", "space_group": "Cmc2_1", "property": "electric field gradients and quadrupole couplings", "method": {"name": "r²SCAN+rVV10", "program": "our DFT code", "known_error": "In our tests on 74 crystals, 83 quadrupole couplings of various elements lay typically 10% from the measured ones, and within 25% four times in five, though small ones can be far off."}, "notes": ["The gradients are for atoms at rest. Vzz is the tensor's principal value of largest size. A coupling is the size of eQVzz/h, for the isotope's tabulated quadrupole moment Q (Stone, IAEA, INDC(NDS)-0833, 2021). A site's number counts its element's sites in the structure's order.", "Spin–orbit coupling is left out, which can move the gradients at and beside In. In our tests it moved some heavy elements' by next to nothing, and Bi's in Bi₂Se₃ by over half.", "Any hyperfine field from the 4f moments of Ho is left out.", "The remaining notes are on the crystal's structure and ground state.", "Ho is calculated as trivalent, with its 4f electrons held in the core, so their moment and levels are left out. Its PAW file is pslibrary's, regenerated with an added f projector that was set by agreement with VASP.", "The gap in r²SCAN+rVV10 is typically 20 to 30% too narrow, by our tests."], "caution": "Some of these results are doubtful; see the notes after them.", "structure": {"cell": {"a": 4.256, "b": 18.779, "c": 13.309}, "sites": [["Ba", "4a", 0, 0.1175, 0], ["Ba", "4a", 0, 0.1329, 0.3686], ["Ho", "4a", 0, 0.2109, 0.6643], ["In", "4a", 0, 0.448, 0.2446], ["Se", "4a", 0, 0.0506, 0.6308], ["Se", "4a", 0, 0.2911, 0.0255], ["Se", "4a", 0, 0.3125, 0.3121], ["Se", "4a", 0, 0.356, 0.6815], ["Se", "4a", 0, 0.495, 0.9161]], "relaxed_in": "r²SCAN+rVV10", "starting_structure": "a calculated one from the Open Quantum Materials Database"}, "values": {"sites": {"Ba1": {"Vzz_1e21_V_per_m2": -6.15, "asymmetry": 0.4, "isotope": "137Ba", "quadrupole_coupling_size_MHz": 35.1, "highest_NQR_line_MHz": 18.0}, "Ba2": {"Vzz_1e21_V_per_m2": -3.43, "asymmetry": 0.92, "isotope": "137Ba", "quadrupole_coupling_size_MHz": 19.6, "highest_NQR_line_MHz": 11.1}, "Ho": {"Vzz_1e21_V_per_m2": null}, "In": {"Vzz_1e21_V_per_m2": 10.2, "asymmetry": 0.84, "Vzz_axis": "towards a neighbouring Se", "isotope": "115In", "quadrupole_coupling_size_MHz": 190, "highest_NQR_line_MHz": 29.7}, "Se1": {"Vzz_1e21_V_per_m2": -20.0, "asymmetry": 0.84}, "Se2": {"Vzz_1e21_V_per_m2": 3.35, "asymmetry": 0.77}, "Se3": {"Vzz_1e21_V_per_m2": 12.4, "asymmetry": 0.4}, "Se4": {"Vzz_1e21_V_per_m2": 2.98, "asymmetry": 0.5}, "Se5": {"Vzz_1e21_V_per_m2": 27.2, "asymmetry": 0.02}}}, "ground_state": {"method": "r²SCAN+rVV10", "program": "our DFT code", "energy_above_hull_meV_per_atom": 0, "magnetic_order_without_4f_moments": "none"}, "notes_on_the_results": {"notes": ["In 10²¹ V/m², Vzz comes out as +3.82 (asymmetry 0.51) at Ho. That isn't given as a value, since the 4f electrons are frozen as a round shell, which leaves out their own gradient.", "By Löwdin's projections, In's p orbital along the axis of Vzz holds 0.51 electrons, and the two across it 0.56 each on average. These counts move charge from anions to cations, so they compare only between sites with like neighbours, and to about 0.03 electron. In our tests an imbalance of under 0.2 electron followed the gradient poorly.", "Where the asymmetry is near 1, Vzz's sign and axis say little."]}, "run_times": {"this_property": ["Our DFT code, r²SCAN+rVV10 single point with electric field gradients (18 atoms, 80 k-points): 29 s on 16 vCPUs (AMD EPYC).", "Our DFT code, r²SCAN+rVV10 single point (18 atoms, 80 k-points): 66 s on 16 vCPUs (Intel Xeon).", "Together these used 25 vCPU-minutes."]}}